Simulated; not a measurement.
{"formula": "AgCrO4", "space_group": "C2/m", "property": "effective masses", "method": {"name": "r²SCAN+rVV10 without spin–orbit coupling or phonons, as the bare bands' conductivity masses, averaged over each edge's carriers at 300 K", "program": "The DFT code and BoltzTraP2 26.3.1"}, "notes": ["A carrier's mass is the harmonic mean over directions.", "The distance to the next band is the least at one k-point, among the states within 0.1 eV of the edge.", "The moments are held in their order, which a real crystal may have lost at 300 K. Another order, even of nearly the same energy, can halve or double a heavy mass.", "The remaining notes are on the crystal's structure and ground state.", "Without a U, the gap in r²SCAN+rVV10 of a compound with moments on an open d shell can be several times too narrow.", "r²SCAN+rVV10 can choose the wrong magnetic order, or give one to a crystal that really has none."], "caution": "Some of these results are doubtful; see the notes after them.", "values": {"electron_mass_mₑ": 3.5, "electron_masses_by_direction_mₑ": {"along b": 1.5, "at 23° from [101]": 6.3, "at 19° from [10−1]": 31}, "electron_density_of_states_mass_mₑ": 7.8, "effective_density_of_conduction_states_at_300_K_per_cm3": 5.5e+20, "distance_to_the_next_conduction_band_of_its_spin_eV": 0.0, "hole_mass_mₑ": 6.4, "hole_masses_by_direction_mₑ": {"at 18° from a": 5.9, "at 18° from the normal to the ab plane": 6.5, "along b": 6.8}, "hole_density_of_states_mass_mₑ": 5.5, "effective_density_of_valence_states_at_300_K_per_cm3": 3.2e+20, "distance_to_the_next_valence_band_of_its_spin_eV": 0.0}, "structure": {"cell": {"a": 10.656, "b": 6.641, "c": 5.129, "beta": 115.52}, "sites": [["Ag", "4g", 0, 0.2491, 0], ["Cr", "4i", 0.1963, 0, 0.6214], ["O", "4i", 0.1224, 0, 0.2504], ["O", "4i", 0.3751, 0, 0.7704], ["O", "8j", 0.1451, 0.197, 0.7235]], "relaxed_in": "r²SCAN+rVV10", "starting_structure": "a calculated one from the Alexandria database"}, "ground_state": {"method": "r²SCAN+rVV10", "program": "dft", "energy_above_hull_meV_per_atom": 75, "magnetic_order": "antiferromagnetic"}, "notes_on_the_results": {"notes": ["The gap of these bands, 0.55 eV, is well under HSE06's, 1.86, so their edges may be other states than the real ones, or have other shapes.", "The magnetic cell is twice as large as the crystal's primitive cell. That folds the bands, so the next band can be the same one, brought from another wavevector.", "The remaining notes are on the crystal's structure and ground state.", "The crystal's relaxation began in space group C2/c with 12 atoms in the primitive cell, and didn't keep that symmetry.", "Another structure of this formula, one from the Materials Project in space group Cmcm, lies 16 meV per atom below the crystal."], "on_the_method": {"known_error": "We have no test on magnets or on bands as narrow as its electrons' and holes', whose masses depend strongly on the functional, and whose real carriers often hop as small polarons."}}, "run_times": {"this_property": ["r²SCAN+rVV10 single point with band energies, 6 runs (24 atoms, 144 k-points, spin-polarised): from 23 s (bands at 82 k-points) to 2.3 min (bands at 320 k-points) on 16 vCPUs, summing to 6.4 min.", "BoltzTraP2, band interpolation and Boltzmann transport (24 atoms, 12 bands, 618 irreducible k-points): 9 s on 4 vCPUs (AMD EPYC).", "Together these used 1.7 vCPU-hours."]}}